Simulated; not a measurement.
{"material": "amorphous Ta₆₇Si₁₇Ti₁₆ oxide", "family": "optical oxide films and glasses", "design": {"base": "Ta", "second": "Si", "second_percent": 17, "third": "Ti", "third_percent": 16, "fourth": null, "fourth_percent": 0}, "nominal_atomic_percent": {"O": 70.01, "Si": 5.1, "Ta": 20.09, "Ti": 4.8}, "method": "One cell of this glass, which learned potentials quenched from the melt and DFT then relaxed. One cell's values scatter about the glass's. Springs kept the hot anions from pairing. So fast a quench leaves more disorder than a real glass has, and the composition may really crystallise or unmix. VASP then calculated the cells in r²SCAN+rVV10 at one k-point, without spin. A cell counts as relaxed if no force is over 0.15 eV/Å. A learned potential proposes how the ions follow a strain or a field, and directions in which it slides are pinned. That can leave one cell's modulus a fifth too high. The moduli are Voigt's averages, an upper bound. Neighbours are counted within 1.32 times the cation's usual distance to its three nearest anions, and their means are over the cations. The mean bond length averages each kind of bond's median. The formation energy is from the elements' crystals and molecules, whose runs had their own cutoff and k-meshes, with no correction. The electrons' responses are plain r²SCAN's. The spectrum is of independent electrons on a finer mesh, with the empty bands raised by HSE06's shift. Tauc's line is fitted where α is 30,000 to 200,000 per cm, and no gap is given where it ends well below the cells' lowest transitions. The index is at 633 nm, from ε∞ in a finite field, with that spectrum's dispersion.", "check_against_measurements": {"summary": "Against measurements on dense films and bulk glasses of oxides and oxynitrides, this method's mean error, and its root-mean-square error in a change, were: density 1% low and 5% (45 cases); Young's modulus 18% low and 21% (29 cases); index 1% high and 3% (34 cases); dielectric constant κ 3% low and 37% (76 cases); Tauc gap 13% low and 23% (31 cases, and 1 with no value). Over amorphous materials of all sorts, they were 1% high and 2% for 50 bond lengths, and 1% high and 13% for 53 coordination numbers. No formation energy or thermal conductivity was compared.", "properties": {"density": {"bar": "met", "least_change_taken_as_resolved": "12%"}, "Young's modulus": {"bar": "missed, with an error in a change of 21% (23% among films), against a bar of 11% and 64% for predicting no change", "least_change_taken_as_resolved": "26%"}, "refractive index": {"bar": "missed, with an error in a change of 4.1% among films, against a bar of 3.5% and 19% for predicting no change", "least_change_taken_as_resolved": "7%"}, "dielectric constant κ": {"bar": "missed, with an error in a change of 37% (45% among films), against a bar of 15% and 90% for predicting no change", "least_change_taken_as_resolved": "57%"}, "Tauc gap": {"bar": "missed, with an error in a change of 23%, against a bar of 9% and 39% for predicting no change", "least_change_taken_as_resolved": "26%"}, "mean bond length": {"bar": "missed, with an error in a change of 2.7% among films, against a bar of 2% and 22% for predicting no change", "least_change_taken_as_resolved": "4%"}, "mean coordination number": {"bar": "missed, with an error in a change of 13% (15% among films), against a bar of 10% and 69% for predicting no change", "least_change_taken_as_resolved": "17%"}}}, "atoms_in_the_cell": {"O": 70, "Si": 5, "Ta": 20, "Ti": 5}, "density_g_per_cm3": 6.466, "youngs_modulus_gpa": 100.508, "mean_coordination": 5.433, "mean_bond_length_angstrom": 1.919, "formation_energy_ev_per_atom": -3.042, "static_dielectric_constant": 16.377, "refractive_index": 2.074, "tauc_gap_ev": 4.614, "bulk_modulus_gpa": 75.474, "shear_modulus_gpa": 39.321, "electronic_dielectric_constant": 4.126, "hse06_gap_between_levels_at_gamma_ev": 4.513, "failures": [], "structure_from_the_learned_potential": {"cubic_cell_side_angstrom": 10.979, "positions_angstrom": {"O": [[3.916, 7.093, 4.569], [10.324, 4.062, 9.613], [6.132, 10.24, 10.243], [9.289, 1.696, 5.77], [6.537, 5.794, 3.796], [3.108, 1.731, 6.753], [8.076, 3.961, 4.173], [9.293, 1.867, 2.477], [2.905, 6.522, 1.961], [5.231, 5.622, 0.864], [0.341, 6.57, 10.138], [10.661, 3.86, 1.102], [5.068, 1.807, 8.791], [1.988, 9.182, 10.569], [6.363, 2.468, 2.934], [4.211, 4.508, 3.367], [6.882, 0.339, 4.676], [1.354, 1.639, 0.435], [3.698, 1.271, 2.531], [7.618, 6.621, 6.245], [3.709, 4.046, 7.351], [0.598, 10.61, 1.806], [7.224, 8.265, 1.383], [5.199, 6.275, 7.783], [6.023, 8.777, 5.38], [3.177, 9.173, 6.288], [9.248, 6.604, 0.648], [9.127, 0.746, 0.082], [3.608, 0.74, 10.806], [9.69, 9.277, 0.833], [4.687, 2.299, 4.655], [10.936, 8.055, 2.806], [2.497, 10.653, 8.399], [2.395, 3.866, 0.723], [8.594, 9.65, 9.452], [2.75, 9.178, 3.361], [7.213, 4.358, 7.898], [5.986, 0.403, 1.42], [8.521, 10.06, 2.862], [6.768, 10.429, 7.725], [9.104, 6.568, 8.442], [0.785, 3.457, 6.363], [2.523, 6.87, 7.995], [6.724, 7.978, 8.893], [9.987, 5.419, 5.596], [10.714, 0.119, 3.953], [0.664, 8.634, 8.132], [8.35, 7.788, 3.874], [10.769, 3.381, 4.072], [1.53, 5.345, 4.57], [1.413, 2.017, 9.062], [0.017, 10.815, 9.622], [8.942, 0.923, 8.298], [7.007, 2.501, 10.386], [4.108, 0.032, 4.811], [6.628, 1.963, 6.757], [0.744, 9.13, 5.276], [7.511, 5.417, 10.062], [5.709, 4.238, 5.879], [7.768, 4.157, 1.411], [8.613, 9.914, 5.866], [5.109, 4.365, 9.477], [2.027, 4.362, 9.12], [4.552, 8.256, 0.849], [3.272, 6.595, 10.334], [5.471, 9.689, 3.107], [0.643, 0.497, 6.556], [9.485, 5.711, 2.973], [1.955, 1.665, 4.484], [4.892, 2.788, 0.598]], "Si": [[7.035, 9.537, 9.024], [4.033, 6.727, 0.828], [9.4, 0.067, 9.601], [3.393, 1.474, 5.184], [0.276, 4.538, 5.173]], "Ta": [[5.491, 0.84, 3.345], [9.339, 3.78, 2.457], [9.715, 0.105, 1.806], [1.613, 7.677, 9.478], [9.509, 5.696, 10.001], [6.359, 4.243, 0.123], [9.106, 7.937, 1.945], [5.941, 3.991, 4.068], [7.944, 0.616, 6.657], [5.611, 1.239, 10.482], [1.836, 0.088, 10.056], [4.272, 8.951, 4.733], [5.692, 3.336, 7.599], [1.488, 9.79, 6.882], [0.051, 1.56, 5.063], [0.97, 3.39, 10.585], [7.169, 6.329, 7.991], [0.94, 9.486, 3.387], [3.713, 5.512, 8.626], [8.337, 5.911, 4.549]], "Ti": [[7.543, 9.485, 4.531], [3.044, 5.826, 3.635], [2.084, 2.978, 7.639], [5.896, 9.387, 1.25], [3.186, 2.148, 1.109]]}}, "structure_relaxed_by_dft": {"cubic_cell_side_angstrom": 10.955, "positions_angstrom": {"O": [[3.948, 7.06, 4.572], [10.284, 3.983, 9.546], [6.106, 10.209, 10.23], [9.263, 1.702, 5.732], [6.532, 5.796, 3.779], [3.105, 1.686, 6.742], [8.076, 3.965, 4.157], [9.348, 1.894, 2.42], [2.886, 6.518, 1.975], [5.206, 5.624, 0.866], [0.35, 6.48, 10.085], [10.635, 3.957, 1.071], [4.997, 1.817, 8.774], [1.968, 9.136, 10.578], [6.383, 2.454, 2.933], [4.21, 4.493, 3.328], [6.867, 0.359, 4.709], [1.312, 1.669, 0.466], [3.698, 1.287, 2.533], [7.613, 6.633, 6.236], [3.687, 4.013, 7.322], [0.645, 10.568, 1.747], [7.231, 8.245, 1.382], [5.191, 6.215, 7.733], [6.028, 8.763, 5.414], [3.184, 9.165, 6.308], [9.243, 6.588, 0.626], [9.05, 0.733, 0.086], [3.577, 0.755, 10.812], [9.684, 9.247, 0.841], [4.686, 2.302, 4.643], [10.943, 8.044, 2.791], [2.469, 10.603, 8.429], [2.404, 3.888, 0.719], [8.558, 9.622, 9.427], [2.806, 9.154, 3.349], [7.222, 4.342, 7.878], [5.941, 0.394, 1.418], [8.459, 10.102, 2.849], [6.734, 10.414, 7.705], [9.095, 6.535, 8.426], [0.77, 3.42, 6.353], [2.52, 6.877, 7.962], [6.669, 7.95, 8.878], [9.972, 5.419, 5.585], [10.698, 0.104, 3.888], [0.614, 8.61, 8.109], [8.343, 7.794, 3.866], [10.76, 3.393, 4.051], [1.564, 5.323, 4.615], [1.439, 1.999, 9.075], [10.952, 10.798, 9.624], [8.919, 0.925, 8.267], [6.971, 2.495, 10.333], [4.122, 0.029, 4.793], [6.596, 1.967, 6.759], [0.778, 9.147, 5.249], [7.476, 5.416, 10.037], [5.704, 4.247, 5.867], [7.76, 4.146, 1.394], [8.603, 9.892, 5.847], [5.084, 4.357, 9.457], [2.007, 4.345, 9.066], [4.543, 8.247, 0.857], [3.255, 6.575, 10.303], [5.521, 9.656, 3.138], [0.623, 0.511, 6.538], [9.46, 5.749, 2.956], [1.954, 1.646, 4.467], [4.884, 2.791, 0.606]], "Si": [[6.997, 9.508, 9.002], [4.003, 6.719, 0.826], [9.356, 0.071, 9.579], [3.396, 1.464, 5.167], [0.286, 4.526, 5.181]], "Ta": [[5.49, 0.83, 3.341], [9.328, 3.794, 2.454], [9.707, 0.087, 1.791], [1.587, 7.654, 9.449], [9.487, 5.63, 9.975], [6.324, 4.232, 0.13], [9.109, 7.884, 1.952], [5.934, 3.983, 4.06], [7.91, 0.618, 6.628], [5.577, 1.228, 10.446], [1.805, 0.068, 10.104], [4.278, 8.921, 4.758], [5.668, 3.347, 7.596], [1.478, 9.783, 6.893], [0.04, 1.553, 5.025], [0.962, 3.408, 10.554], [7.162, 6.308, 7.986], [0.992, 9.475, 3.353], [3.686, 5.5, 8.586], [8.32, 5.923, 4.557]], "Ti": [[7.517, 9.469, 4.516], [3.051, 5.81, 3.642], [2.073, 2.927, 7.628], [5.898, 9.363, 1.258], [3.164, 2.178, 1.128]]}}, "run_times": ["melt and quench on the learned potential PET-MAD-S 1.6 (with VASP's single points, to correct its pressure), 6 runs (97 to 100 atoms): 6,070 to 6,892 s each on 4 vCPUs (AMD EPYC).", "r²SCAN+rVV10 relaxation in VASP, 6 runs (97 to 100 atoms): 470 to 1,885 s each on 16 vCPUs (AMD EPYC).", "r²SCAN response to a field in VASP, 4 runs (97 to 100 atoms): 1,721 to 3,291 s each on 16 vCPUs (AMD EPYC).", "r²SCAN+rVV10 force constants in VASP, 4 runs (97 to 100 atoms): 657 to 1,063 s each on 16 vCPUs (AMD EPYC, Intel Xeon).", "r²SCAN+rVV10 elastic constants in VASP, 6 runs (97 to 100 atoms): 862 to 1,992 s each on 16 vCPUs (AMD EPYC, Intel Xeon).", "HSE06 levels in VASP, 4 runs (97 to 100 atoms): 216 to 266 s each on 16 vCPUs (AMD EPYC, Intel Xeon).", "r²SCAN optical spectrum in VASP, 4 runs (97 to 100 atoms): 618 to 709 s each on 16 vCPUs (AMD EPYC, Intel Xeon).", "r²SCAN response to a field in VASP (again, by damped steps, as the Born charges had missed their sum rule) (100 atoms): 2,523 s on 16 vCPUs (Intel Xeon)."]}